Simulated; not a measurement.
{"formula": "Ag3In3SnS8", "space_group": "R-3m", "property": "Bader charges", "method": {"name": "r²SCAN, with Bader's analysis of the density", "program": "our DFT code", "known_error": "In our tests on over 100 crystals, our DFT code's and VASP's mean charges of an element differed by 0.01 e in the median, and by about 0.3 e at most, in perchlorates, where our DFT code's match a calculation with all the electrons."}, "notes": ["A Bader charge is not an oxidation state: in a salt it's usually smaller, and in an alloy it also counts how the atoms share the space.", "Our own script averages the atoms' charges, and gives any maximum of the density on a bond between two like atoms of a non-metal or metalloid to those atoms.", "The values leave out spin–orbit coupling.", "The remaining notes are on the crystal's structure and ground state.", "r²SCAN puts Cu's and Ag's filled d levels too high, so such a compound's gap is typically 0.6 to 1.1 eV too narrow, and can close."], "structure": {"cell": {"a": 7.538, "c": 19.303}, "sites": [["Ag", "9d", 0.5, 0, 0.5], ["In", "9e", 0.5, 0, 0], ["Sn", "3a", 0, 0, 0], ["S", "6c", 0, 0, 0.2581], ["S", "18h", 0.1612, 0.8388, 0.077]], "relaxed_in": "r²SCAN", "starting_structure": "a calculated one from the Alexandria database"}, "values": {"mean_charges_e": {"Ag": 0.54, "In": 1.42, "Sn": 1.7, "S": -0.94}, "mean_basin_volumes_Å3": {"Ag": 18.7, "In": 15.2, "Sn": 14.3, "S": 24.9}}, "ground_state": {"method": "r²SCAN", "program": "our DFT code", "energy_above_hull_meV_per_atom": 35, "magnetic_order": "none"}, "run_times": {"this_property": ["Our DFT code, r²SCAN single point with Bader charges (15 atoms, 5×5×5 k-mesh): 20 s on 4 vCPUs (AMD EPYC)."]}}